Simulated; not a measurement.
{"formula": "CsTbCdTe3", "space_group": "Cmcm", "property": "effective masses", "method": {"name": "r²SCAN+rVV10 without spin–orbit coupling or phonons, as the bare bands' conductivity masses, averaged over each edge's carriers at 300 K", "program": "Our DFT code and BoltzTraP2 26.3.1", "known_error": "We have no test with 4f electrons in the core, and in our tests against HSE06 with spin–orbit coupling, r²SCAN's mean masses were 8% off for the electrons of 12 semiconductors and 13% off for the holes of nine, which were mostly too light."}, "notes": ["A carrier's mass is the harmonic mean over directions.", "The distance to the next band is the least at one k-point, among the states within 0.1 eV of the edge.", "Spin–orbit coupling on its heavy atoms can change the masses markedly.", "Real 4f levels, which are left out, can lie within the gap, and then take the place of a band edge.", "Coordinates of k are in the reciprocal axes of the conventional cell.", "The remaining notes are on the crystal's structure and ground state.", "Tb is calculated as trivalent, with its 4f electrons held in the core, so their moment and levels are left out. Its PAW file is pslibrary's, regenerated with an added f projector that was set by agreement with VASP.", "The gap in r²SCAN+rVV10 is typically 20 to 30% too narrow, by our tests.", "With spin–orbit coupling a gap in r²SCAN+rVV10 is usually too narrow, so it needn't be nearer the real one than the gap without.", "The ground state's values with spin–orbit coupling are our DFT code's without it, plus the changes that VASP finds in r²SCAN, since our DFT code can't add it with our PAW files that hold 4f electrons in the core."], "caution": "The crystal's structure or ground state is in some doubt; see the notes after the results.", "structure": {"cell": {"a": 4.502, "b": 16.719, "c": 11.79}, "sites": [["Cs", "4c", 0, 0.2516, 0.25], ["Tb", "4a", 0, 0, 0], ["Cd", "4c", 0, 0.541, 0.25], ["Te", "4c", 0, 0.9357, 0.25], ["Te", "8f", 0, 0.3748, 0.5459]], "relaxed_in": "r²SCAN+rVV10", "starting_structure": "a measured one from the Crystallography Open Database"}, "values": {"electron_mass_mₑ": 0.55, "electron_masses_by_direction_mₑ": {"along a": 0.23, "along c": 1.4, "along b": 2.5}, "electron_density_of_states_mass_mₑ": 0.84, "effective_density_of_conduction_states_at_300_K_per_cm3": 1.9e+19, "conduction_bottom_at": "zone-boundary point k = (0, 1, 0)", "distance_to_the_next_conduction_band_eV": 0.16, "hole_mass_mₑ": 0.49, "hole_masses_by_direction_mₑ": {"along a": 0.21, "along c": 1.1, "along b": 2.2}, "hole_density_of_states_mass_mₑ": 0.73, "effective_density_of_valence_states_at_300_K_per_cm3": 1.6e+19, "valence_top_at": "Γ", "distance_to_the_next_valence_band_eV": 0.05}, "ground_state": {"method": "r²SCAN+rVV10", "program": "our DFT code", "energy_above_hull_meV_per_atom": 0, "magnetic_order_without_4f_moments": "none"}, "notes_on_the_results": {"notes": ["The remaining notes are on the crystal's structure and ground state.", "The ground state's band edges weren't searched for again with spin–orbit coupling, so its gap with that may be too wide."]}, "run_times": {"this_property": ["Our DFT code, r²SCAN+rVV10 single point with band energies, 6 runs (12 atoms, 24 k-points): from 10 s (bands at 28 k-points) to 29 s (bands at 212 k-points) on 16 vCPUs (AMD EPYC), summing to 2.2 min.", "BoltzTraP2, band interpolation and Boltzmann transport (12 atoms, 6 bands, 590 irreducible k-points): 10 s on 4 vCPUs (AMD EPYC).", "Together these used 37 vCPU-minutes."]}}